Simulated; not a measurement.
{"property": "adsorption energy", "adsorbate": "SiH3", "adsorbate_name": "silyl radical", "adsorbate_formula": "H3Si", "surface": "bare α-Al₂O₃(0001)", "series": ["Adsorption of SiHx on bare α-Al₂O₃(0001), changing the number of H", "Adsorption of SiH3 on bare oxides, changing the oxide", "Adsorption of SiH3 on α-Al₂O₃(0001), changing how the surface is ended"], "definition": "The energy of the slab with one adsorbate, less those of the relaxed clean slab and the free adsorbate, so that a negative one means binding. It has no zero-point, thermal or spin–orbit term.", "method": "Plane-wave PAW DFT, with a dipole correction and Gaussian smearing of 0.01 eV, extrapolated to none. r²SCAN+rVV10 relaxed the slabs at a cutoff of 570 eV with the Γ point. rev-vdW-DF2, RPBE-D3, HSE06-D3 and ωB97M-V are self-consistent single points on those structures, at 510 eV (570 for ωB97M-V). D3 is the dftd3 library's, with zero damping for RPBE and Becke–Johnson damping for HSE06. The free adsorbate is in a box, at Γ. The DFT code's cutoffs are the middle of a smooth edge, and its single points have its search for lower electronic states. Its runs with the adsorbate are spin-polarised, with the total moment held.", "slab": "The slab was cut from the bulk crystal, with 4 Al–O₃–Al layers, of which the lowest is held. Its back is bare and relaxed. Its cell has 56 Al and 84 O, and one adsorbate on one side, which is 0.73 per nm².", "search": "The learned potential PET-MAD with D3 proposed poses from 80 starts and 48 further moves, and a second search proposed other sites for a product. DFT took a few steps in 9 trials, and went on to relax 5. The search was for the whole molecule, and didn't look for its reactions, whose products may lie much lower. Starts were put in contact, so a barrier may lie between the gas and a structure here.", "known_errors": "Against 25 measured energies of small molecules on bare MgO, TiO₂ and ZnO, r²SCAN+rVV10 passed our check. It missed them by 0.12 eV on average (20% of their mean), always binding too strongly, and changes between like cases by 0.08 eV (23%). The other methods' errors in the energies were 9% in rev-vdW-DF2, 17% in RPBE-D3, 24% in HSE06-D3 and 19% in ωB97M-V. None of those adsorbates had Si, so this case counts as unchecked. In 76 adsorptions of molecules on silicon and, less often, its oxide and nitride, mostly weak ones, the mean differences from our values corrected to CCSD(T) were 8% (0.05 eV) for r²SCAN+rVV10, 10% for rev-vdW-DF2, 12% for ωB97M-V, 15% for RPBE-D3 and 17% for HSE06-D3. In 70 random cases, two searches that were at least as thorough as this one differed by over 0.05 eV in five (by up to 1.2 eV, or about 50%), and in a sixth only one of them found a minimum with the molecule whole. So a lower structure is missed in a few per cent or more. In 25 cases, 1.3 to 2 times the area moved the energy by 0.02 eV on average (1%), and 0.19 at most. In 27 cases on nine crystalline faces, a slab half as thick again moved it by 0.01 eV on average (1%) and 0.08 at most, but on rutile TiO₂(110) the thickness moved it by up to 0.3 eV (12%).", "adsorption_energy_eV": {"r²SCAN+rVV10": -1.02, "rev-vdW-DF2": -0.96, "RPBE-D3": -0.87, "HSE06-D3": -1.11, "ωB97M-V": -0.93}, "agreement": "The 5 functionals agree on the sign. They span 0.24 eV, or 24% of r²SCAN+rVV10's value.", "lower_product_from_another_start": {"about": "So in r²SCAN+rVV10 the whole adsorbate is at best metastable. The barrier to this wasn't calculated and may be high, and other products may lie lower.", "binding": "It is split into SiH2 (bonded to the surface's O) and H (bonded to the surface's Al). Within the adsorbate 1 Si–H bond opened. Within the slab 1 Al–O bond formed.", "energy_from_the_same_zero_eV": {"r²SCAN+rVV10": -1.6, "rev-vdW-DF2": -1.56, "RPBE-D3": -1.41, "HSE06-D3": -1.72, "ωB97M-V": -1.52}}, "in_r²SCAN+rVV10": {"geometry": {"about": "A bond here is a distance within 0.4 Å of the sum of two covalent radii, or 0.3 Å with H.", "binding": "Its Si is bonded to 1 O of the surface. Within the slab 3 Al–O bonds formed.", "bonds_to_the_surface": {"adsorbate Si (which had bonds to 3 H) to surface O (which had bonds to 3 Al)": {"ang": [1.69], "bond_index_ICOBI": [0.69]}}, "height_of_its_lowest_Si_over_the_outermost_Al_and_O_ang": 1.76, "its_most_changed_bonds_free_and_adsorbed_ang": {"Si–H": [[1.482, 1.503], [1.482, 1.468], [1.482, 1.476]]}, "angles_free_and_adsorbed_deg": {"at its bonded Si": [[111.5, 111.5, 111.5], [106.7, 109.0, 113.5]]}, "largest_move_in_the_slab_but_for_H_ang": {"Al": 0.74}, "shortest_distance_to_its_periodic_images_ang": 10.23}, "parts_of_the_energy_eV": {"straining_the_slab": 2.85, "straining_the_adsorbate": 0.02, "joining_the_two_in_those_shapes": -3.89}, "rVV10's_term_within_the_whole_eV": -0.22, "bader_charges_e": {"net_on_the_adsorbate's_atoms": 0.84, "at_its_closest_bonds_before_and_after": {"adsorbate Si (which had bonds to 3 H)": [2.07, 2.93], "surface O (which had bonds to 3 Al)": [-1.71, -1.74]}}, "dipole_of_the_free_adsorbate_debye": 0.02, "shift_of_the_vacuum_level_on_adsorption_eV": 0.54, "moments_muB": {"free_adsorbate": 1.0, "clean_slab": 0.0, "slab_with_the_adsorbate": 1.0, "of_which_on_the_adsorbate_by_hirshfeld": 0.04, "largest_on_an_atom_of_the_slab": {"Al": 0.72}}, "vibrations": {"about": "Harmonic and unscaled. The slab is fixed but for atoms bonded to the adsorbate (unless 6.5 or more times as heavy as their partner), so some modes are partly the slab's. The zero-point change is with all of it fixed. The adsorbed list has only modes with over 12% of their kinetic energy on the adsorbate, so it may lack the Si–O stretching against the surface, in which mostly the slab's lighter atom moves. Modes against the surface are rough, and those under 100 cm⁻¹ aren't listed.", "free_per_cm": [2242, 2241, 2203, 932, 931, 718], "adsorbed_per_cm": [2301, 2260, 2071, 1011, 942, 923, 839, 768, 718, 513, 424, 268, 247, 119, 102], "change_of_zero_point_energy_on_adsorption_eV": 0.16}, "other_relaxed_structures": [{"binding": "Its Si is bonded to 1 Al of the surface.", "closest_bonds": ["adsorbate Si (which had bonds to 3 H) to surface Al (which had bonds to 3 O), 2.66 Å"], "energy_from_the_same_zero_eV": -0.67}], "structure": {"about": "In Å, from the slab's nearest atom, with z along the outward normal.", "cell_ang": [[12.576, 0.0, 0.0], [-6.288, 10.891, 0.0], [0.0, 0.0, 24.0]], "adsorbate": ["Si 0.19 -0.22 1.66", "H -0.67 -1.30 2.17", "H 1.62 -0.57 1.94", "H -0.07 1.08 2.31"], "nearest_atoms_of_the_slab": ["O 0.00 0.00 0.00", "Al 2.95 -1.02 0.12", "O 1.65 -2.06 -0.18", "O 2.68 0.63 -0.15", "O -0.87 -2.52 -0.20", "O 0.78 2.59 -0.14", "Al -1.60 0.56 -0.74", "Al 1.20 1.08 -1.03", "O -1.81 2.18 -0.16", "Al -0.64 -4.13 0.55", "O -2.81 -0.53 -0.17", "Al 0.28 -1.66 -1.35", "Al -2.42 -2.10 -0.94", "O 4.51 -1.61 -0.12"]}}, "orbital_levels_from_the_vacuum_eV": {"about": "A thin slab's edges differ from a thick crystal's, and may be those of either face. An empty level within 1.2 eV of the vacuum is left out.", "r²SCAN+rVV10": {"clean_slab_over_the_whole_zone": {"highest_filled": -6.63, "lowest_empty": -1.29}, "free_adsorbate": {"highest_filled": -5.62, "lowest_empty": -2.9}, "with_the_adsorbate_on_the_mesh": {"highest_filled": -3.24, "lowest_empty": -1.82, "shares_of_those_on_the_adsorbate": [0.08, 0.13]}}, "HSE06": {"clean_slab_over_the_whole_zone": {"highest_filled": -7.37}, "free_adsorbate": {"highest_filled": -5.98, "lowest_empty": -2.91}, "with_the_adsorbate_on_the_mesh": {"highest_filled": -3.48, "lowest_empty": -1.69, "shares_of_those_on_the_adsorbate": [0.08, 0.07]}}}, "runs_below": "They are those on the slab with its adsorbate, and any that ran out of memory. The references' had like inputs, and are left out with their warnings. The first steps were stopped after six on purpose, which the DFT code can call a failure.", "run_times": ["search for poses with the learned potential PET-MAD-S 1.6.0 and D3 (144 atoms): 936 s on 16 vCPUs (Intel Xeon).", "r²SCAN+rVV10 first steps from several poses in the DFT code, 3 runs (144 atoms): 94 to 411 s each on 8 vCPUs (AMD EPYC).", "r²SCAN+rVV10 relaxation, 5 runs (144 atoms): 122 to 205 s each on 8 vCPUs (AMD EPYC).", "relaxations with a learned potential, and not DFT (144 atoms): 22 s on one shared H100.", "r²SCAN+rVV10 forces at displaced structures, for vibrations, in the DFT code (144 atoms): 1,225 s on 8 vCPUs (AMD EPYC).", "r²SCAN+rVV10 single point, 3 runs (144 atoms): 129 to 261 s each on 8 vCPUs (AMD EPYC).", "rev-vdW-DF2 and RPBE single points, 2 runs (144 atoms): 100 to 113 s each on 8 vCPUs (AMD EPYC).", "HSE06 single point, 2 runs (144 atoms): 17 to 18 s each on one H200.", "ωB97M-V single point, 2 runs (144 atoms): 28 to 29 s each on one H200."]}